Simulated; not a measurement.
{"film": "amorphous In–Ga oxide (In:Ga = 3:1)", "defect": "none", "method": "Plane-wave PAW DFT in VASP 6.6.1, with the potentials In_d, Ga_d_GW, Zn, O and H, at 450 eV, in a periodic amorphous cell of about 72 metal atoms, made self-consistent at the one k-point (¼, ¼, ¼). Each run begins with a rough one in PBEsol, which in a charged cell gives a BRMIX warning, as it starts from neutral atoms. Every run is a single point at a structure that r²SCAN relaxed in our DFT code, in a cell that a learned potential had quenched. r²SCAN and LAK are meta-GGAs, and HSE06 is a screened hybrid. A quadrupole coupling, as NMR sees it, is C_Q = eQV_zz/h, where V_zz is the largest principal value in size of the electric field gradient at the nucleus, with the atoms at rest and no spin. η is that tensor's asymmetry, from 0 to 1, and near 1 the sign of C_Q means little. Q is 2.85783 for ²H, −25.58 for ¹⁷O, 772 for ¹¹⁵In, 107 for ⁷¹Ga and 122 for ⁶⁷Zn, in mb (Pyykkö, Mol. Phys. 116, 1328, 2018), the last good to 8%. The cores are frozen, so their polarisation is left out. Semicore r²SCAN frees the s and p shells under the metals' d shells, with their _sv_GW potentials at 520 eV. In, Ga and Zn count as bonded to O within 2.65, 2.35 and 2.5 Å, and to H within 2.45, 2.2 and 2.25, and H to O within 1.3.", "film's_making": "The film is modelled by 8 cubic, periodic and stoichiometric cells of 180 atoms, with no surface and no hydrogen of their own. A learned potential cooled each from a melt, at 10 K/ps from 1,900 to 700 K, at no pressure. r²SCAN relaxed the cells to zero pressure, though a cube keeps a shear stress of about 1 GPa, and aged them: it put a vacancy (neutral, and +2) or a proton at each O, or a hydride beside each metal atom, relaxed, undid that and relaxed again, and kept any form that was over 0.04 eV lower with no O–O or metal–metal bond. A wider search can still find lower ones. A sputtered or ALD film isn't made so, and its structure may differ.", "known_errors": "Against PySCF's r²SCAN with all electrons in 11 small molecules, the gradients at In, Ga and Zn were on average 10 to 12% too small with the usual potentials, and 2 to 4% with semicore ones, which free the next s and p shells. With either they were about 4% too small at O, and 3% too large at H. In four cells of amorphous InGaZnO₄, semicore potentials raised In's by 10%, Ga's by 9% and Zn's by 4%. No value here is corrected for that. In five defects' cells with the usual potentials, a cutoff of 600 eV or four k-points moved an element's in r²SCAN by under 1% on average. No larger cell was tried, and no second code has repeated a film.", "lab_check": "Against seven measured couplings of Zn, Ga and O in crystalline oxides and hydroxides, r²SCAN's median miss was 20%, which misses our bar of 15%, LAK's 20% and HSE06's 18%. r²SCAN's were 20 to 26% too small at three Ga, 43% at the one Zn, and up to 17% too large at three O. With semicore potentials, which we tried afterwards, its median miss was 18%. We found none at In or H, or in a film.", "series": "Quadrupole couplings: perfect cells of amorphous In–Ga oxide (In:Ga = 3:1)", "cell": {"name": "cell 5", "atoms": "In54 Ga18 O108", "side_Å": 13.21, "film's_density_g/cm³": 6.51}, "¹¹⁵In": {"columns": "the atom (and its neighbours), its shortest and longest bonds in Å, C_Q in MHz in r²SCAN, LAK, HSE06 and semicore r²SCAN, and η in r²SCAN", "rows": ["0 (7 O) 2.14 2.58 63 61 66 -69 0.88", "1 (5 O) 2.12 2.20 251 247 263 285 0.51", "2 (6 O) 2.10 2.46 198 197 209 -211 0.95", "3 (6 O) 2.05 2.34 -140 -139 -146 -143 0.70", "4 (6 O) 2.11 2.27 153 150 160 172 0.51", "5 (7 O) 2.12 2.37 190 189 197 203 0.29", "6 (6 O) 2.11 2.29 115 114 122 119 0.52", "7 (6 O) 2.12 2.36 -155 -154 -163 -169 0.78", "8 (6 O) 2.11 2.28 -180 -178 -189 -192 0.94", "9 (6 O) 2.08 2.60 -216 -216 -229 -236 0.28", "10 (5 O) 2.02 2.27 -147 -146 -156 -159 0.11", "11 (5 O) 2.05 2.18 114 -113 122 130 0.99", "12 (6 O) 2.15 2.26 115 113 123 121 0.80", "13 (6 O) 2.10 2.28 -193 -192 -203 -211 0.41", "14 (6 O) 2.09 2.23 157 155 165 174 0.73", "15 (5 O) 2.01 2.34 -342 -338 -363 -368 0.70", "16 (6 O) 2.14 2.23 -46 -47 -48 -57 0.91", "17 (6 O) 2.14 2.27 127 126 135 151 0.77", "18 (5 O) 2.03 2.23 -250 -249 -265 -276 0.94", "19 (5 O) 2.04 2.19 183 180 192 204 0.95", "20 (5 O) 2.04 2.22 279 277 293 302 0.60", "21 (5 O) 2.08 2.17 142 142 147 154 0.77", "22 (6 O) 2.08 2.35 -171 -170 -178 -180 0.41", "23 (5 O) 2.08 2.19 214 211 224 242 0.60", "24 (6 O) 2.12 2.52 272 269 286 305 0.68", "25 (6 O) 2.10 2.25 113 113 120 129 0.52", "26 (5 O) 2.00 2.25 322 317 339 353 0.83", "27 (6 O) 2.12 2.26 -172 -170 -180 -181 0.57", "28 (6 O) 2.18 2.39 178 176 188 189 0.63", "29 (5 O) 2.05 2.30 -300 -299 -317 -333 0.92", "30 (6 O) 2.08 2.29 296 293 310 318 0.89", "31 (7 O) 2.14 2.40 -191 -191 -200 -209 0.49", "32 (6 O) 2.10 2.27 201 197 212 225 0.78", "33 (5 O) 2.07 2.36 260 257 273 279 0.89", "34 (6 O) 2.05 2.62 284 282 299 305 0.97", "35 (6 O) 2.08 2.31 -114 -113 -120 -131 0.76", "36 (6 O) 2.12 2.28 113 112 118 128 0.22", "37 (6 O) 2.07 2.35 -207 -205 -218 -224 0.89", "38 (6 O) 2.01 2.38 -325 -325 -340 -336 0.54", "39 (6 O) 2.12 2.39 198 197 207 212 0.94", "40 (6 O) 2.06 2.48 308 307 324 326 0.11", "41 (5 O) 2.08 2.28 141 139 148 158 0.22", "42 (6 O) 2.14 2.30 179 176 187 192 0.97", "43 (6 O) 2.07 2.43 344 340 360 374 0.73", "44 (6 O) 2.12 2.38 -176 -174 -185 -187 0.43", "45 (6 O) 2.11 2.29 151 150 -161 171 1.00", "46 (5 O) 2.07 2.21 -232 -230 -249 265 0.97", "47 (6 O) 2.10 2.56 315 312 329 346 0.22", "48 (5 O) 2.05 2.21 113 112 120 122 0.74", "49 (6 O) 2.16 2.28 93 91 98 104 0.83", "50 (6 O) 2.15 2.64 253 250 266 283 0.05", "51 (6 O) 2.14 2.40 75 74 78 85 0.86", "52 (4 O) 2.00 2.17 -309 -307 -327 -334 0.58", "53 (5 O) 2.09 2.23 121 120 128 136 0.34"], "mean_size_of_C_Q_MHz": {"all": {"r²SCAN": 194, "LAK": 193, "HSE06": 205, "semicore r²SCAN": 212}, "the 16 with 5 O": {"r²SCAN": 213, "LAK": 211, "HSE06": 225, "semicore r²SCAN": 235}, "the 34 with 6 O": {"r²SCAN": 186, "LAK": 185, "HSE06": 196, "semicore r²SCAN": 203}, "the 3 with 7 O": {"r²SCAN": 148, "LAK": 147, "HSE06": 155, "semicore r²SCAN": 160}}}, "⁷¹Ga": {"columns": "the atom (and its neighbours), its shortest and longest bonds in Å, C_Q in MHz in r²SCAN, LAK, HSE06 and semicore r²SCAN, and η in r²SCAN", "rows": ["54 (5 O) 1.86 2.11 -12.2 -12.3 -12.6 -13.5 0.74", "55 (5 O) 1.95 2.04 15.5 15.8 15.9 17.0 0.26", "56 (4 O) 1.81 1.93 17.5 17.6 18.3 19.0 0.91", "57 (4 O) 1.82 1.92 21.7 21.8 22.4 23.3 0.39", "58 (4 O) 1.81 1.85 -12.9 -12.9 -13.4 -13.8 0.94", "59 (4 O) 1.82 1.90 -10.2 -10.1 -10.4 -11.1 0.76", "60 (4 O) 1.80 1.93 24.1 24.2 25.2 26.1 0.25", "61 (4 O) 1.81 1.88 13.9 13.9 14.4 15.3 0.58", "62 (4 O) 1.79 1.89 -14.5 -14.6 -15.3 -16.2 0.67", "63 (4 O) 1.83 1.87 11.9 11.9 12.7 13.1 0.66", "64 (5 O) 1.86 2.01 7.9 8.0 8.3 8.8 0.69", "65 (5 O) 1.87 2.07 -24.6 -24.9 -25.6 -26.8 0.67", "66 (4 O) 1.80 1.89 21.5 21.7 22.2 23.1 0.78", "67 (6 O) 1.93 2.15 9.8 9.8 10.0 10.5 0.34", "68 (5 O) 1.85 2.04 -14.8 -14.9 -15.4 -16.1 0.19", "69 (5 O) 1.85 2.05 6.1 6.2 6.5 6.9 0.93", "70 (6 O) 1.87 2.17 13.5 13.7 13.8 14.3 0.65", "71 (5 O) 1.86 2.04 7.7 7.9 8.1 7.9 0.52"], "mean_size_of_C_Q_MHz": {"all": {"r²SCAN": 14.5, "LAK": 14.6, "HSE06": 15.0, "semicore r²SCAN": 15.7}, "the 9 with 4 O": {"r²SCAN": 16.5, "LAK": 16.5, "HSE06": 17.1, "semicore r²SCAN": 17.9}, "the 7 with 5 O": {"r²SCAN": 12.7, "LAK": 12.9, "HSE06": 13.2, "semicore r²SCAN": 13.9}}}, "¹⁷O": {"columns": "the atom (and its neighbours), its shortest and longest bonds in Å, C_Q in MHz in r²SCAN, LAK, HSE06 and semicore r²SCAN, and η in r²SCAN", "rows": ["72 (In3Ga) 1.87 2.33 -2.55 -2.40 -2.64 -2.57 0.68", "73 (In3Ga) 2.05 2.24 1.50 1.45 1.53 1.49 0.68", "74 (In2Ga) 1.92 2.17 2.88 2.63 3.08 2.87 0.64", "75 (In4) 2.15 2.43 -3.15 -3.06 -3.23 -3.12 0.87", "76 (In3Ga) 1.85 2.60 3.85 3.60 4.02 3.84 0.12", "77 (InGa2) 1.93 2.04 5.14 4.83 5.32 5.16 0.31", "78 (In3Ga) 2.01 2.28 2.62 2.41 2.78 2.60 0.27", "79 (In3Ga) 2.10 2.28 -3.24 -3.18 3.33 -3.22 0.99", "80 (In3Ga) 2.04 2.27 2.11 2.00 -2.19 2.10 0.96", "81 (In3Ga) 2.03 2.40 -2.96 -2.73 -3.16 -2.93 0.66", "82 (In3Ga) 2.08 2.29 -3.04 -2.91 -3.10 -3.02 0.79", "83 (InGa2) 1.87 2.27 -4.17 -3.99 -4.31 -4.19 0.84", "84 (In2Ga) 1.80 2.34 3.44 3.23 3.63 3.45 0.96", "85 (In3) 2.02 2.14 4.71 4.46 4.89 4.70 0.24", "86 (In2Ga) 1.80 2.30 4.20 3.92 4.34 4.22 0.74", "87 (In3) 2.01 2.05 5.00 4.56 5.33 4.99 0.36", "88 (In4) 2.10 2.25 -2.26 -2.10 -2.37 -2.23 0.74", "89 (In4) 2.15 2.21 -1.70 -1.66 -1.73 -1.69 0.66", "90 (In4) 2.11 2.31 -2.26 -2.14 -2.38 -2.24 0.80", "91 (In3Ga) 1.93 2.17 -1.61 -1.55 -1.64 -1.60 0.77", "92 (In3) 2.04 2.21 -4.34 -4.08 -4.54 -4.32 0.90", "93 (In3Ga) 1.94 2.38 -1.98 -1.90 -2.07 -1.99 0.21", "94 (In3Ga) 1.94 2.22 -1.52 -1.53 -1.51 -1.53 0.15", "95 (In3Ga) 1.88 2.29 1.76 1.68 1.82 1.76 0.59", "96 (In2Ga2) 1.91 2.24 -3.17 -3.10 -3.19 -3.18 0.67", "97 (In4) 2.13 2.31 2.04 1.93 2.12 2.03 0.81", "98 (In2Ga) 1.85 2.14 5.57 5.30 5.73 5.57 0.53", "99 (InGa2) 1.88 2.23 4.58 4.26 4.82 4.60 0.69", "100 (In4) 2.08 2.31 -1.51 -1.37 -1.59 -1.51 0.82", "101 (In2Ga2) 1.90 2.33 -2.45 -2.40 -2.45 -2.45 0.49", "102 (In2Ga2) 1.96 2.26 -2.71 -2.60 -2.80 -2.71 0.93", "103 (In3Ga) 1.93 2.24 2.44 2.33 2.52 2.43 0.16", "104 (In5) 2.23 2.56 -1.38 -1.34 -1.40 -1.37 0.52", "105 (In3) 2.00 2.22 5.03 4.62 5.30 5.04 0.38", "106 (In3Ga) 1.89 2.25 1.15 1.12 1.17 1.13 0.11", "107 (In4) 2.18 2.26 -2.71 -2.55 -2.86 -2.69 0.83", "108 (In3Ga) 1.88 2.33 -2.32 -2.28 -2.34 -2.32 0.36", "109 (In4) 2.08 2.23 0.72 0.66 -0.74 0.71 0.98", "110 (In2Ga) 1.82 2.14 3.95 3.58 4.18 3.95 0.65", "111 (In4) 2.12 2.58 6.65 6.12 7.00 6.65 0.68", "112 (In3) 2.08 2.12 4.00 3.77 4.20 3.98 0.06", "113 (In2Ga) 1.95 2.08 5.54 5.21 5.79 5.54 0.65", "114 (In2Ga) 1.85 2.22 5.63 5.20 5.91 5.64 0.53", "115 (In2Ga) 1.79 2.13 5.56 5.13 5.83 5.56 0.66", "116 (In3Ga) 1.91 2.23 -1.39 -1.35 -1.44 -1.39 0.54", "117 (In4) 2.12 2.39 1.15 1.02 1.27 1.17 0.56", "118 (In3) 2.11 2.14 4.23 3.92 4.46 4.22 0.24", "119 (In2Ga) 1.85 2.24 4.97 4.62 5.13 4.98 0.49", "120 (In2Ga) 1.84 2.21 4.11 3.88 4.28 4.11 0.51", "121 (In4) 2.17 2.24 2.07 1.95 2.17 2.07 0.63", "122 (InGa2) 1.82 2.14 5.68 5.29 5.89 5.70 0.43", "123 (In4) 2.15 2.26 1.82 1.74 1.87 1.80 0.89", "124 (InGa2) 1.84 2.15 4.89 4.63 5.05 4.91 0.77", "125 (In4) 2.15 2.22 -1.84 -1.77 -1.89 -1.83 0.40", "126 (In2Ga) 1.83 2.15 5.42 5.03 5.65 5.42 0.42", "127 (In3Ga) 1.84 2.52 -3.47 -3.31 -3.59 -3.48 0.93", "128 (In3Ga) 1.87 2.38 2.55 2.41 2.65 2.56 0.82", "129 (In2Ga) 1.81 2.13 5.15 4.69 5.44 5.16 0.54", "130 (In3Ga) 2.04 2.40 -2.52 -2.35 -2.67 -2.50 0.48", "131 (In4) 2.07 2.36 2.27 2.13 2.37 2.25 0.82", "132 (InGa2) 1.87 2.20 3.81 3.62 3.97 3.82 0.88", "133 (In4) 2.10 2.37 2.62 2.48 2.71 2.60 0.52", "134 (InGa2) 1.84 2.12 5.39 5.02 5.62 5.41 0.52", "135 (In4) 2.06 2.27 -1.61 -1.44 -1.76 -1.58 0.70", "136 (In3Ga) 1.93 2.29 1.76 1.66 1.80 1.75 0.27", "137 (In3Ga) 1.98 2.28 -1.56 -1.46 -1.66 -1.56 0.92", "138 (In3) 2.12 2.19 3.02 2.82 3.19 3.04 0.87", "139 (In4) 2.09 2.29 -1.48 -1.42 -1.54 -1.45 0.42", "140 (In4) 2.08 2.48 3.20 3.02 3.34 3.18 0.81", "141 (In3Ga) 1.82 2.35 -2.93 -2.78 -3.04 -2.93 0.69", "142 (In3Ga) 2.00 2.26 -0.84 -1.02 -0.69 -0.84 0.73", "143 (In3Ga) 1.89 2.28 1.68 1.55 1.76 1.66 0.61", "144 (In4) 2.14 2.25 -1.51 -1.46 -1.57 -1.51 0.22", "145 (In3) 2.01 2.20 4.72 4.31 5.01 4.70 0.81", "146 (In2Ga2) 1.88 2.38 2.88 2.76 2.96 2.87 0.67", "147 (In3Ga) 1.93 2.32 2.72 2.58 2.79 2.71 0.62", "148 (In3Ga) 2.07 2.39 1.20 1.04 1.29 1.19 0.98", "149 (In4) 2.10 2.38 -3.04 -2.86 -3.21 -3.02 0.59", "150 (In4) 2.10 2.46 -2.13 -1.98 -2.27 -2.12 0.58", "151 (In3Ga) 1.97 2.26 1.83 1.72 1.91 1.83 0.76", "152 (In4) 2.09 2.26 -1.75 -1.71 -1.77 -1.75 0.14", "153 (InGa2) 1.82 2.29 4.32 4.05 4.52 4.33 0.70", "154 (In4) 2.13 2.30 -2.29 -2.23 -2.36 -2.28 0.39", "155 (In3Ga) 1.87 2.17 1.93 1.91 1.94 1.92 0.64", "156 (In3) 2.05 2.12 4.54 4.14 4.81 4.53 0.41", "157 (In3) 2.09 2.23 1.78 1.62 1.91 1.77 0.70", "158 (In2Ga) 1.86 2.19 3.94 3.72 4.14 3.94 0.75", "159 (In4) 2.15 2.35 1.94 1.90 1.99 1.94 0.54", "160 (In3Ga) 2.04 2.22 2.69 2.60 2.74 2.67 0.35", "161 (InGa3) 1.89 2.16 2.38 2.23 2.46 2.37 0.59", "162 (In3Ga) 1.81 2.62 2.75 -2.52 2.94 -2.74 0.99", "163 (In2Ga) 1.85 2.13 4.04 3.79 4.26 4.05 0.39", "164 (In4) 2.19 2.34 3.52 3.38 3.64 3.53 0.16", "165 (In3Ga) 1.96 2.28 -2.71 -2.57 -2.80 -2.70 0.19", "166 (In2Ga) 1.91 2.10 4.55 4.24 4.77 4.55 0.33", "167 (In2Ga) 1.87 2.18 4.78 4.46 5.03 4.78 0.11", "168 (In3) 2.07 2.14 3.04 2.75 3.26 3.04 0.69", "169 (In4) 2.14 2.35 2.12 1.98 2.21 2.11 0.64", "170 (In4) 2.08 2.25 2.26 2.15 2.34 2.24 0.95", "171 (InGa2) 1.81 2.20 5.48 5.20 5.68 5.50 0.62", "172 (In3) 2.07 2.14 6.17 5.84 6.39 6.16 0.66", "173 (In2Ga) 1.86 2.24 -4.30 -4.02 4.60 -4.32 0.99", "174 (In2Ga2) 1.83 2.37 -2.91 -2.76 -3.02 -2.92 0.93", "175 (In2Ga) 1.93 2.07 3.64 3.26 3.90 3.65 0.17", "176 (In3) 2.09 2.15 4.85 4.47 5.06 4.83 0.36", "177 (In3Ga) 2.02 2.64 2.63 2.43 2.78 2.63 0.71", "178 (In3Ga) 1.97 2.20 1.53 1.43 1.58 1.54 0.61", "179 (In2Ga) 1.85 2.25 4.89 4.61 5.11 4.90 0.68"], "mean_size_of_C_Q_MHz": {"all": {"r²SCAN": 3.13, "LAK": 2.94, "HSE06": 3.27, "semicore r²SCAN": 3.13}, "the 41 with 3 metals": {"r²SCAN": 4.52, "LAK": 4.21, "HSE06": 4.74, "semicore r²SCAN": 4.53}, "the 66 with 4 metals": {"r²SCAN": 2.29, "LAK": 2.18, "HSE06": 2.38, "semicore r²SCAN": 2.29}}}, "run_times": ["r²SCAN ground state, with core levels and field gradients, in VASP (180 atoms): 562 s on 16 vCPUs (AMD EPYC).", "LAK ground state, with core levels and field gradients, in VASP (180 atoms): 850 s on 16 vCPUs (Intel Xeon).", "HSE06 ground state, with core levels and field gradients, in VASP (180 atoms): 4,093 s on 16 vCPUs (AMD EPYC).", "semicore r²SCAN ground state, with core levels and field gradients, in VASP (180 atoms): 3,173 s on 16 vCPUs (AMD EPYC)."]}